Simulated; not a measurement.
{"step": "Ti(HN(CH3)2)N* → TiN* + HN(CH3)2*", "face": "TiN(100)", "about": "Part of a network of reactions for the thermal atomic layer deposition of TiN on itself. The slab was cut from the crystal at rev-vdW-DF2's lattice (a = 4.230 Å), and is 6.4 Å thick, with its lowest 50% of atoms held and N and Ti outermost. In rev-vdW-DF2 it had the lowest surface energy of 6 endings with the film's own formula, of 6 low-index faces that aren't polar, each in its smallest cell. In rev-vdW-DF2's tests of this slab with Cl, CO and an adatom, a finer k-mesh than the energies' moved an energy of adsorption by up to 0.03 eV (1.4%), a wider cell (where the site was the same) by 0.010 eV (0.5%), and more held layers by 0.12 eV (6.2%), where the percentages are of those energies' mean size. Its low work function can bring the program's warning of density in the vacuum, but 7.5 Å more vacuum moved the energies of NH₃, NH₂ and Br by under 0.001 eV (0.1% of their binding). Vibrations are taken on a rigid slab, so by the reduced mass the stretch of a bond to one of its N, other than H's, can be a quarter or more too low.", "method": "Plane-wave PAW DFT in our DFT code. rev-vdW-DF2 made the structures and vibrations, from starts that learned potentials proposed, and r²SCAN+rVV10, optB88-vdW and RPBE are single points on those structures. optB88-vdW is close kin to rev-vdW-DF2, so their agreement shows little, and RPBE has no dispersion, so it binds large fragments too weakly. A star marks what is adsorbed. Each fragment is alone in its cell on a clean face, where a film that grows is crowded and rough. Energies are electronic, with no zero-point energy unless they say so. The slab is Ti48N48, with its lowest 48 atoms held, in a cell of 1.07 nm² by 25 Å, with a dipole correction. Its k-mesh is 2×2 shifted for structures and 3×3 for energies, which are extrapolated from a Gaussian smearing of 0.2 eV. Each energy had a search for lower electronic states. rev-vdW-DF2's also tested for a magnet, and the other methods have spin only where it found one. Wavenumbers are with the slab held still, so by the reduced mass the stretch of a bond to one of its atoms is too low, by up to about half where that atom is much the lighter. Reactants and products are each at their lowest found, and apart, from runs that aren't among those timed here. Atoms count as bonded within 1.22 times the sum of their covalent radii plus 0.1 Å, and hollows of different stacking aren't told apart.", "search": "The learned potential PET-MAD began 18 scans and 40 guesses with the bonds half made, and refined the lowest, which it also tried at 24 other places. Another learned potential climbed from 32 copies of the lowest tops. DFT tried 3 of the lowest paths, and a lower one may exist. Moves between sites and conformers are taken to be faster than the step. One calculator jumped between all these structures, which is the likely cause of any warning on its trajectory's energy.", "known_errors": ["Against 15 barriers of small molecules on Ru, Rh, Ir and NiAl, derived from measurements (three are those of functionals that match molecular beams, one of them RPBE), the mean absolute error was 0.41 eV (46% of the mean size) in rev-vdW-DF2, 0.50 (55%) in r²SCAN+rVV10, 0.35 (39%) in optB88-vdW and 0.16 (18%) in RPBE. On average rev-vdW-DF2 put the 7 from the gas 0.56 eV (77%) too low, the 5 splittings on the surface 0.29 eV (31%) too low and the 3 recombinations 0.28 eV (22%) too high. In rev-vdW-DF2, 29 differences between them of over 0.2 eV (0.87 on average) were 58% off, and 86% had the right sign. So rev-vdW-DF2 missed our pass mark (0.2 eV and 25%, with differences under 50% off and 85% right in sign). RPBE met it. Trends between faces are barely tested. No measured case had a halogen, a precursor or a large ligand, or was on Mo or a silicide.", "In all 26 whole reactions that were checked against tabulated enthalpies (of metal halides, carbonyls and RuO₄), all four methods put the way from the gaseous precursor to the film too far uphill, by a mean 1.6 to 1.9 eV a molecule (47% to 57% of the mean size). Their spread doesn't show this error, and how it's shared among the steps is unknown.", "A random 162 steps were searched again on PET-MAD alone, about three times as hard and from another seed. In rev-vdW-DF2 its top was over 0.1 eV lower (about 14% of a typical barrier) in 24, and that much higher in 11. Only 10 of the lower ones were converged saddles that lead to the products, and those were at most 0.5 eV lower.", "As a test of the program alone, VASP made r²SCAN+rVV10 single points on the same structures for 1099 steps of smaller fragments without spin. Its barriers differed from our DFT code's by a mean 0.004 eV (0.6% of their mean size), and by at most 0.03."], "outcome": "The top is a saddle that was converged on DFT's forces, with a negative curvature along its mode. DFT relaxations from its two sides gave the structures before and after it. Those could stop at 0.05 eV/Å, so either may be a shelf and no true minimum.", "top_above_the_reactants_eV": {"rev-vdW-DF2": 0.75, "r²SCAN+rVV10": 0.66, "optB88-vdW": 0.73, "RPBE": 1.1, "range": "0.44 eV, 54% of their mean size (0.09 eV without RPBE)"}, "reaction_energy_eV": {"rev-vdW-DF2": 0.34, "r²SCAN+rVV10": 0.35, "optB88-vdW": 0.32, "RPBE": 0.66, "range": "0.34 eV, 81% of their mean size (0.03 eV without RPBE)", "signs": "agree"}, "rates": {"about": "By transition-state theory, at kT/h over the highest in free energy of the top and the two sides, with no tunnelling, diffusion or count of equivalent paths. Where two fragments meet, a constant is per site, and is to be multiplied by both coverages. The adsorbate's atoms vibrate harmonically on a rigid slab, with imaginary modes and those under 50 cm⁻¹ raised to that, which understates the entropy of what is loosely bound.", "°C": [200, 300, 400], "forward": {"rev-vdW-DF2_zero_point_change_to_the_top_eV": -0.02, "rev-vdW-DF2_prefactor_over_the_top_at_300_°C_per_s": "9.3e+11", "log10_rate_constant_per_s": {"rev-vdW-DF2": [4.2, 5.6, 6.5], "r²SCAN+rVV10": [5.2, 6.4, 7.2], "optB88-vdW": [4.4, 5.8, 6.7], "RPBE": [0.5, 2.5, 3.9], "range": [4.7, 3.9, 3.3], "range_without_RPBE": [1.0, 0.8, 0.7]}}, "backward": {"rev-vdW-DF2_zero_point_change_to_the_top_eV": -0.03, "rev-vdW-DF2_prefactor_over_the_top_at_300_°C_per_s": "2.3e+12", "log10_rate_constant_per_s": {"rev-vdW-DF2": [8.3, 9.0, 9.5], "r²SCAN+rVV10": [9.4, 9.9, 10.3], "optB88-vdW": [8.2, 9.0, 9.5], "RPBE": [7.9, 8.7, 9.3], "range": [1.5, 1.2, 1.0], "range_without_RPBE": [1.2, 0.9, 0.8]}}}, "in_rev-vdW-DF2": {"apart": {"Ti(HN(CH3)2)N*": "Ti to 1 N and 4 Ti; N to 1 Ti", "TiN*": "Ti to 1 N and 4 Ti; N to 1 Ti", "HN(CH3)2*": "N to 1 Ti"}, "along_the_path": {"before": {"eV_against_the_top_on_the_structures_mesh": -0.74, "parting_Ti1–N6_Å": 2.25, "bonded": "Ti to 1 N and 4 Ti; N to 1 Ti"}, "top": {"eV_against_the_top_on_the_structures_mesh": 0.0, "parting_Ti1–N6_Å": 2.67, "bonded": "Ti to 1 N and 4 Ti; N to 1 Ti"}, "after": {"eV_against_the_top_on_the_structures_mesh": -0.24, "parting_Ti1–N6_Å": 3.18, "bonded": "Ti to 1 N and 4 Ti; N to 1 Ti (×2)"}}, "at_the_top": {"bonds_to_the_slab_Å": {"Ti1–N(s)": [1.92], "Ti1–Ti(s)": [2.75, 2.96, 3.03, 3.11], "N12–Ti(s)": [1.93]}, "own_bonds_Å": {"C2–N6": 1.48, "N6–C8": 1.48, "Ti1–N12": 1.72}, "bader_charge_e": -0.11, "bader_charges_e": {"Ti1": 1.17, "C2": 0.29, "N6": -0.99, "C8": 0.29, "N12": -1.22}, "work_function_eV": {"clean": 3.17, "with_it": 2.86}, "d_band_centre_of_the_bonded_atoms_when_clean_eV": 0.79, "moment_of_the_cell_μB": 0.43, "largest_move_of_a_slab_atom_Å": 0.31, "wavenumbers_cm-1": "158i 75 79 89 112 175 193 211 239 276 299 309 403 514 819 842 968 987 1037 1101 1179 1255 1333 1369 1394 1427 1443 1447 1457 2904 2907 2960 2966 3014 3036 3168", "structure_Å": "Ti1 0.00 0.00 1.94; C2 -1.92 3.03 3.02; H3 -2.10 3.92 2.39; H4 -1.99 3.35 4.08; H5 -2.69 2.27 2.81; N6 -0.58 2.50 2.69; H7 -0.38 1.78 3.41; C8 0.48 3.51 2.93; H9 0.49 3.84 3.98; H10 1.44 3.07 2.66; H11 0.26 4.39 2.31; N12 1.68 0.39 2.04; Ti(s) -0.57 2.19 -0.08; Ti(s) -2.29 -0.41 -0.12; Ti(s) 0.29 -2.13 -0.09; Ti(s) 2.03 0.46 0.15; N(s) -0.13 0.04 0.03"}}, "run_times": ["a search for a fragment's poses with the learned potential PET-MAD (108 atoms): 797 s on 16 vCPUs (Intel Xeon).", "a search for a step's saddles with the learned potential PET-MAD (108 atoms): 2,065 s on 16 vCPUs (AMD EPYC).", "rev-vdW-DF2 search for a saddle and its ends in our DFT code, with the learned potential PET-MAD choosing the steps, 2 runs (108 atoms): 1,164 to 6,850 s each on 16 vCPUs (AMD EPYC, Intel Xeon).", "rev-vdW-DF2 relaxation of a slab in our DFT code (96 atoms): 72 s on 16 vCPUs (Intel Xeon).", "rev-vdW-DF2 single point on a slab in our DFT code, with a search for lower electronic states, 2 runs (96 atoms): 53 to 339 s each on 16 vCPUs (AMD EPYC, Intel Xeon).", "r²SCAN+rVV10 single point on a slab in our DFT code, with a search for lower electronic states (96 atoms): 141 s on 16 vCPUs (AMD EPYC).", "optB88-vdW single point on a slab in our DFT code, with a search for lower electronic states (96 atoms): 53 s on 16 vCPUs (AMD EPYC).", "RPBE single point on a slab in our DFT code, with a search for lower electronic states (96 atoms): 125 s on 16 vCPUs (Intel Xeon).", "searches for saddles and their ends with a learned potential, and not DFT (108 atoms): 32 s on one shared H100.", "rev-vdW-DF2 single point on a slab in our DFT code, with a search for lower electronic states (108 atoms): 734 s on 32 vCPUs (Intel Xeon).", "r²SCAN+rVV10 single point on a slab in our DFT code, with a search for lower electronic states (108 atoms): 811 s on 32 vCPUs (Intel Xeon).", "optB88-vdW single point on a slab in our DFT code, with a search for lower electronic states (108 atoms): 601 s on 32 vCPUs (Intel Xeon).", "RPBE single point on a slab in our DFT code, with a search for lower electronic states (108 atoms): 391 s on 32 vCPUs (Intel Xeon).", "rev-vdW-DF2 force constants of an adsorbate by finite differences in our DFT code, 2 runs (108 atoms): 1,156 to 1,233 s each on 16 vCPUs (AMD EPYC)."]}